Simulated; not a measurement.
{"formula": "NaSnSb", "space_group": "P6_3mc", "property": "orbital make-up of the electronic states", "method": {"name": "r²SCAN+rVV10, with Löwdin's projections of the states", "program": "our DFT code", "known_error": "In our tests on 61 crystals, our DFT code and VASP agreed within 0.05 eV on a centre and 1 point on a share nine times in ten, but another choice of orbitals often changes a share by 10 to 60% of itself, and typically moves a centre by 0.1 eV, or by 0.3 for an early metal's d and 0.7 for a metal's p."}, "notes": ["Our DFT code projects the states on free atoms' orbitals, made orthogonal by Löwdin's method, and our own script averages over energy, so counts and shares are approximate.", "A shell's centre is the mean energy of the middle 80% of its filled states, over all its element's atoms, and its marks are the means around their 10% and 90% points. Its count includes its share of the bonds, so a formally empty shell has one too.", "Energies are from the Fermi level, and states are counted down to −17 eV. A shell may have gaps between its marks, so its centre is a mean and needn't be a level. Weight in a distant band can pull a mark far out, and the centre too.", "Densities of states are of both spins, and are converged to about 5%, except beside narrow peaks and in dips. Those at the Fermi level are averaged over about 0.1 eV, so beside a steep edge they take in its tail.", "The rest of the states lies in shells that aren't named, such as most elements' outer s, or in no orbital, as between the atoms. Most metals' empty p shells aren't projected on, so their neighbours' counts and shares take in part of that weight.", "These states are calculated without spin–orbit coupling, which would split Sb 5p and Sn 5p."], "caution": "The crystal's structure or ground state is in some doubt; see the notes after the results.", "structure": {"cell": {"a": 4.296, "c": 11.704}, "sites": [["Na", "2b", "1/3", "2/3", 0], ["Sn", "2a", 0, 0, 0.1919], ["Sb", "2b", "1/3", "2/3", 0.3178]], "relaxed_in": "r²SCAN+rVV10", "starting_structure": "a calculated one from the Materials Project"}, "values": {"filled_shells": {"Sn 5s": {"electrons_per_atom": 1.6, "centre_eV": -7.28, "lower_mark_eV": -10.8, "upper_mark_eV": -2.9}, "Sn 5p": {"electrons_per_atom": 2.6, "centre_eV": -2.97, "lower_mark_eV": null, "upper_mark_eV": -1.4}, "Sb 5s": {"electrons_per_atom": 1.7, "centre_eV": -9.58, "lower_mark_eV": -11.2, "upper_mark_eV": -5.6}, "Sb 5p": {"electrons_per_atom": 3.6, "centre_eV": -2.95, "lower_mark_eV": -6.4, "upper_mark_eV": -1.3}}, "states_at_the_fermi_level_per_eV_per_atom": 0.027, "mean_states_per_eV_per_atom_in_ranges_from_the_fermi_level": {"−1.5 to 0 eV": 0.2, "−0.3 to 0 eV": 0.035, "0 to 0.3 eV": 0.051, "0 to 1.5 eV": 0.4}, "shares_at_the_fermi_level_percent": {"Sb 5p": 35, "Sn 5p": 33, "Sn 5s": 11, "Sb 5s": 6, "the rest": 15}, "states_at_the_fermi_level_per_eV_per_atom_of_its_element": {"Sn 5s": 0.009, "Sn 5p": 0.026, "Sb 5s": 0.005, "Sb 5p": 0.028}}, "ground_state": {"method": "r²SCAN+rVV10", "program": "our DFT code", "energy_above_hull_meV_per_atom": 0, "magnetic_order": "none"}, "notes_on_the_results": {"notes": ["Part of Sn 5p lies far down, among the s bands, which pull its lower mark down to −8.1 eV, so that isn't given as a value.", "Within 1.5 eV of the Fermi level the density of states, per eV and atom and averaged over about 0.1 eV, is highest (0.74) at +1.00 eV. Within 1.5 eV of the Fermi level it is lowest (0.016) at −0.05 eV.", "The remaining notes are on the crystal's structure and ground state.", "The ground state's bands, in r²SCAN+rVV10, touch or overlap only slightly, and that functional can close a real gap."]}, "run_times": {"this_property": ["Our DFT code, r²SCAN+rVV10 single point with density of states (6 atoms, 192 k-points, 1,944-point k-mesh for the density of states): 19 s on 16 vCPUs (AMD EPYC)."]}}